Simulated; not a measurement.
{"formula": "C4H8CuN2O6", "space_group": "P2_1/c", "property": "magnetic ground state among collinear orders", "method": {"name": "r²SCAN+rVV10", "program": "dft", "known_error": "On insulators without a U in our tests, it told rightly whether a magnet has a net moment or is an antiferromagnet in 124 of 135, missed measured ordered moments by 0.4 μB on average, and gave an order to 9 of 22 that really have none. Its competing phases and elements may have used one too. Put on one zero, their energies agreed within 0.13 meV per atom in nine of ten, but about one magnetic run in fifty ended in another state."}, "notes": ["The moments are spins alone, and a site's is that within a sphere whose radius is about 0.4 of its atom's shortest bond.", "A label such as O1 counts that element's sites, in the structure's order.", "r²SCAN binds monovalent Cu in oxides too weakly against divalent Cu and the metal, by about 0.1 eV for each Cu atom in our test against measurement. So it makes Cu₂O unstable against CuO and Cu, though the real one is stable.", "Without a U, the gap in r²SCAN+rVV10 of a compound with moments on an open d shell can be several times too narrow."], "caution": "Some of these results are doubtful; see the notes after them.", "values": {"magnetic_order": "antiferromagnetic", "kind_of_order_is_decided_in_this_method": true, "net_moment_μB_per_formula_unit": 0.0, "site_moments_μB": {"Cu": [0.69, -0.69], "O1": [0.04, -0.04], "O2": [0.05, -0.05]}, "list_of_orders": [{"order": "spins opposed in all of the Cu–Cu pairs at 5.55 Å and all at 7.59 Å", "energy_meV_per_magnetic_atom": -22}, {"order": "the ground state's order (spins opposed in all of the Cu–Cu pairs at 5.55 Å and none at 7.59 Å)", "energy_meV_per_magnetic_atom": -22}, {"order": "spins opposed in half of the Cu–Cu pairs at 5.55 Å and all at 7.59 Å", "energy_meV_per_magnetic_atom": -11.1}, {"order": "spins opposed in half of the Cu–Cu pairs at 5.55 Å and none at 7.59 Å", "energy_meV_per_magnetic_atom": -10.9}, {"order": "parallel spins", "energy_meV_per_magnetic_atom": 0}]}, "structure": {"cell": {"a": 7.595, "b": 7.839, "c": 7.84, "beta": 112.84}, "sites": [["N", "4e", 0.3695, 0.0905, 0.7575], ["H", "4e", 0.0945, 0.7237, 0.8204], ["H", "4e", 0.2645, 0.1342, 0.6393], ["H", "4e", 0.3369, 0.0357, 0.8599], ["H", "4e", 0.4243, 0.6846, 0.8245], ["Cu", "2a", 0, 0, 0], ["C", "4e", 0.0129, 0.2054, 0.293], ["C", "4e", 0.4493, 0.623, 0.7096], ["O", "4e", 0.076, 0.2305, 0.9531], ["O", "4e", 0.0705, 0.0642, 0.2589], ["O", "4e", 0.3141, 0.5883, 0.5622]], "relaxed_in": "r²SCAN+rVV10", "starting_structure": "a measured one from the Crystallography Open Database"}, "ground_state": {"method": "r²SCAN+rVV10", "program": "dft", "energy_above_hull_meV_per_atom": 155}, "notes_on_the_results": {"notes": ["By their coarse meshes of k-points, the list's energies can be several meV off.", "Spins are opposed in all of the Cu–Cu pairs at 5.54 Å and in none at 7.59 Å. The spins form alternating (010) layers, 3.9 Å apart.", "This is the lowest state found from seven collinear starts. The list's distances and energies, per Cu, are from rougher runs with fewer k-points, on the structure relaxed from parallel spins. With the two compared states relaxed and with the full k-points, this state lies 22 meV per Cu below parallel spins. The list leaves out further states, from +0.1 up."]}}